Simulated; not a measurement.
{"formula": "Ba3Sr2Au4", "space_group": "C2/m", "property": "electric field gradients and quadrupole couplings", "method": {"name": "r²SCAN", "program": "dft", "known_error": "These runs use's own PAW data, which differ from the ground state's."}, "notes": ["The gradients are for atoms at rest. Vzz is the tensor's principal value of largest size. A coupling is the size of eQVzz/h, for the isotope's tabulated quadrupole moment Q (Stone, IAEA, INDC(NDS)-0833, 2021). A site's number counts its element's sites in the structure's order.", "Spin–orbit coupling is left out, which can move the gradients at and beside Au. In our tests it moved some heavy elements' by next to nothing, and Bi's in Bi₂Se₃ by over half."], "caution": "Some of these results are doubtful; see the notes after them.", "values": {"sites": {"Ba1": {"Vzz_1e21_V_per_m2": -0.88, "asymmetry": 0.19, "isotope": "137Ba", "quadrupole_coupling_size_MHz": 5.02, "highest_NQR_line_MHz": 2.53}, "Ba2": {"Vzz_1e21_V_per_m2": 2.86, "asymmetry": 0.1, "isotope": "137Ba", "quadrupole_coupling_size_MHz": 16.3, "highest_NQR_line_MHz": 8.16}, "Sr": {"Vzz_1e21_V_per_m2": -2.48, "asymmetry": 0.39, "isotope": "87Sr", "quadrupole_coupling_size_MHz": 18.3, "highest_NQR_line_MHz": 3.01}, "Au1": {"Vzz_1e21_V_per_m2": 3.79, "asymmetry": 0.17, "Vzz_axis": "at 24° to its shortest bond (to Sr)", "isotope": "197Au", "quadrupole_coupling_size_MHz": 50.1, "highest_NQR_line_MHz": 25.2}, "Au2": {"Vzz_1e21_V_per_m2": -6.71, "asymmetry": 0.12, "Vzz_axis": "towards a neighbouring Sr", "isotope": "197Au", "quadrupole_coupling_size_MHz": 88.8, "highest_NQR_line_MHz": 44.5}}}, "structure": {"cell": {"a": 15.47, "b": 4.664, "c": 11.393, "beta": 121.04}, "sites": [["Ba", "2a", 0, 0, 0], ["Ba", "4i", 0.1959, 0, 0.7954], ["Sr", "4i", 0.3879, 0, 0.6074], ["Au", "4i", 0.206, 0, 0.307], ["Au", "4i", 0.4045, 0, 0.1074]], "relaxed_in": "r²SCAN", "starting_structure": "a calculated one from the Alexandria database"}, "ground_state": {"method": "r²SCAN", "program": "dft", "energy_above_hull_meV_per_atom": 48, "magnetic_order": "none"}, "notes_on_the_results": {"notes": ["By Löwdin's projections in the DFT code, Au1's d orbitals hold 9.71 electrons, and dxy + dx²−y² − (dxz + dyz)/2 − dz² is 0.00, with z along the axis of Vzz; Au2's d orbitals hold 9.73 electrons, and dxy + dx²−y² − (dxz + dyz)/2 − dz² is 0.00, with z along the axis of Vzz. These counts move charge from anions to cations, so they compare only between sites with like neighbours, and to about 0.03 electron. A positive imbalance makes Vzz more positive, but uneven p orbitals, which aren't counted, often outweigh it.", "The gradient at Au1 and Au2 is less sure than the known error says. Those of linear gold(I) were 11 to 38% too small, and those of square-planar gold(III) up to 1.9 mm/s off, most of all where the measured one is near zero.", "At Ba1, Ba2 and Sr, a coarser mesh of k-points may change the gradient by up to a quarter, or by 0.04 × 10²¹ V/m² where it is small."]}, "run_times": {"this_property": ["r²SCAN single point with electric field gradients (9 atoms, 1,152 k-points): 62 s on 16 vCPUs (Intel Xeon).", "r²SCAN single point with electric field gradients on a coarser k-mesh as a check (9 atoms, 540 k-points): 87 s on 4 vCPUs (Intel Xeon).", "r²SCAN single point (9 atoms, 288 k-points): 18 s on 16 vCPUs (AMD EPYC).", "Together these used 27 vCPU-minutes."]}}